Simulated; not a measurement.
{"formula": "BaNiZn11", "space_group": "C2/m", "property": "plasma frequency and Fermi velocity", "method": {"name": "r²SCAN", "program": "The DFT code and BoltzTraP2 26.3.1", "known_error": "In our tests on 28 metals, its plasma frequencies missed the measured ones by 13% in the median and were mostly too high, most of all in the magnets Fe and FeSn, at 1.7 and 2.6 times the measured."}, "notes": ["BoltzTraP2 interpolated the bands from 17024 irreducible k-points. The sums over the Fermi surface are at 300 K, without spin–orbit coupling. The plasma frequency is Drude's, unscreened. All electrons are taken to have one mean free path λ, which isn't calculated. Correlations that make electrons heavier are left out."], "values": {"plasma_frequency_eV": 4.8, "rms_fermi_velocity_1e5_m_per_s": 5.62, "resistivity_times_mean_free_path_1e-16_ohm_m2": 13.3, "lowest_plasma_frequency_eV": 4.33, "highest_plasma_frequency_eV": 5.51, "resistivity_times_mean_free_path_along_best_axis_1e-16_ohm_m2": 10.7, "resistivity_times_mean_free_path_along_worst_axis_1e-16_ohm_m2": 16.0}, "structure": {"cell": {"a": 4.973, "b": 12.878, "c": 6.966, "beta": 109.75}, "sites": [["Ba", "2a", 0, 0, 0], ["Ni", "2d", 0, 0.5, 0.5], ["Zn", "2c", 0, 0, 0.5], ["Zn", "4e", 0.25, 0.25, 0], ["Zn", "8j", 0.1133, 0.3817, 0.2484], ["Zn", "8j", 0.1847, 0.1752, 0.3622]], "relaxed_in": "r²SCAN", "starting_structure": "a calculated one from the Alexandria database"}, "ground_state": {"method": "r²SCAN", "program": "dft", "energy_above_hull_meV_per_atom": 106, "magnetic_order": "none"}, "notes_on_the_results": {"notes": ["The plasma frequency is 5.51 eV at 13° from a, 4.47 at 13° from the normal to the ab plane and 4.33 along b, with a root mean square of 4.80. On their own k-mesh, these sums have 0.45 states per eV and atom at the Fermi level.", "The resistivity times λ is 10.7 × 10⁻¹⁶ Ω m² at 12° from a, 14.6 along b and 16.0 at 12° from the normal to the ab plane, with a harmonic mean of 13.3."]}, "run_times": {"this_property": ["r²SCAN single point with band energies, 20 runs (13 atoms, 225 k-points): from 14 s (bands at 114 k-points) to 81 s (bands at 1,997 k-points) on 16 vCPUs, summing to 15 min.", "BoltzTraP2, band interpolation and Boltzmann transport, 4 runs (13 atoms, 6 bands): from 6 s (114 irreducible k-points) to 20 s (2,051 irreducible k-points) on 4 vCPUs, summing to 47 s.", "BoltzTraP2, band interpolation and Boltzmann transport, 2 runs (13 atoms, 6 bands): 1.8 min (5,990 irreducible k-points) and 17 min (17,024 irreducible k-points) on 32 vCPUs (AMD EPYC).", "Together these used 14 vCPU-hours."]}}